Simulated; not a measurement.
{"formula": "Ni12IrPt3", "space_group": "P4/mmm", "property": "relaxed structure and formation energy", "method": {"name": "r²SCAN", "program": "dft", "known_error": "On magnetic metals in our tests, it missed measured formation enthalpies by 0.08 eV per atom and volumes by 2% on average. Its competing phases and elements may have used any of our builds. Put on one zero, their energies agreed within 0.13 meV per atom in nine of ten, but about one magnetic run in fifty ended in another state."}, "notes": ["A learned potential took the relaxation's first steps, and DFT finished it. No distortion of lower symmetry was looked for, except any that an order of spins or orbitals brings, so the crystal may be unstable against one.", "The values with spin–orbit coupling rest on a further run, with no atom moved and the spins started along c. All the others leave it out.", "The hull is built from a list of measured and predicted phases of these elements, in the same method. Most of those were relaxed by a learned potential and then loosely by DFT, which in a few left the potential's cell as it was.", "In our tests the cohesive energies of 22 transition metals missed by 0.4 eV per atom on average, and a compound carries its elements' errors in proportion.", "The states at the Fermi level are averaged over about 0.1 eV.", "A label such as Ni1 counts that element's sites, in the structure's order.", "The formation energy is relative to ferromagnetic fcc Ni, fcc Ir and fcc Pt.", "Our list of phases has no other structure of this formula, so none was compared.", "The magnetic orders were compared without spin–orbit coupling, which is strong on Ir, and can change which is lowest.", "r²SCAN can give a metal moments that are too large, or that the real one lacks, and can choose the wrong order."], "values": {"formation_energy_eV_per_atom": -0.06, "energy_above_hull_meV_per_atom": 10, "cohesive_energy_eV_per_atom": 5.06, "band_gap_eV": 0.0, "states_at_fermi_level_per_eV_per_atom": 1.26, "unenhanced_sommerfeld_coefficient_mJ_per_K2_per_mol_of_atoms": 2.96, "density_g_per_cm3": 12.99, "volume_Å3_per_atom": 11.84, "magnetic_order": "ferromagnetic", "kind_of_order_is_decided_in_this_method": true, "net_moment_μB_per_formula_unit": 12.06, "formation_energy_with_spin_orbit_eV_per_atom": -0.06, "band_gap_with_spin_orbit_eV": 0.0, "states_at_fermi_level_with_spin_orbit_per_eV_per_atom": 1.27, "dimensions_of_bonding": 3, "is_polar": false, "nearest_neighbours_Å": {"Ni–Ir": 2.54, "Ni–Ni": 2.54, "Ni–Pt": 2.55}, "neighbours": {"Ni1": "8 Ni at 2.54 Å and 4 Ir at 2.56 Å [cuboctahedron]", "Ni2, Ni3 and Ni5": "4 Pt at 2.55 to 2.56 Å and 8 Ni at 2.56 to 2.57 Å [cuboctahedron]", "Ni4": "8 Ni (2 at 2.54 and 6 at 2.56 Å), 2 Ir at 2.54 Å and 2 Pt at 2.58 Å [cuboctahedron]", "Ir": "12 Ni (8 at 2.54 and 4 at 2.56 Å) [cuboctahedron]", "Pt1 and Pt2": "12 Ni at 2.55 to 2.58 Å [cuboctahedron]"}, "shortest_distances_of_other_pairs_Å": {"Ir–Ir": 3.62, "Pt–Pt": 3.62, "Ir–Pt": 3.62}, "lowest_mixture_of_other_formulas": [{"formula": "Ni3Pt", "space_group": "Pm-3m", "share_of_atoms": 0.75, "formation_energy_eV_per_atom": -0.09, "structure_is_from": "the Materials Project"}, {"formula": "NiIr", "space_group": "I4_1/amd", "share_of_atoms": 0.125, "formation_energy_eV_per_atom": -0.021, "structure_is_from": "Alexandria"}, {"formula": "Ni", "share_of_atoms": 0.125}], "energy_above_that_mixture_meV_per_atom": 10}, "structure": {"cell": {"a": 3.617, "c": 14.479}, "sites": [["Ni", "1a", 0, 0, 0], ["Ni", "1b", 0, 0, 0.5], ["Ni", "2g", 0, 0, 0.2481], ["Ni", "4i", 0, 0.5, 0.1227], ["Ni", "4i", 0, 0.5, 0.3745], ["Ir", "1c", 0.5, 0.5, 0], ["Pt", "1d", 0.5, 0.5, 0.5], ["Pt", "2h", 0.5, 0.5, 0.25]], "relaxed_in": "r²SCAN", "before_relaxation": {"source": "a calculated one from the Alexandria database", "space_group": "P4/mmm", "cell": {"a": 3.644, "c": 14.63}, "sites": [["Ni", "1a", 0, 0, 0], ["Ni", "1b", 0, 0, 0.5], ["Ni", "2g", 0, 0, 0.2487], ["Ni", "4i", 0, 0.5, 0.1225], ["Ni", "4i", 0, 0.5, 0.3745], ["Ir", "1c", 0.5, 0.5, 0], ["Pt", "1d", 0.5, 0.5, 0.5], ["Pt", "2h", 0.5, 0.5, 0.2492]]}}, "run_times": {"relaxation_and_ground_state": ["The learned potential PET-OMat, first guess at the structure, which DFT may not use (16 atoms): 10 s on 4 vCPUs (AMD EPYC).", "r²SCAN single point, 30 runs (16 atoms): from 22 s (50 k-points, spin-polarised) to 2.6 min (256 k-points, spin-polarised, light settings) on 4 vCPUs (Intel Xeon), summing to 36 min.", "r²SCAN single point, 24 runs (spin-polarised): from 36 s to 5.0 min (both of those: 32 atoms, 128 k-points, light settings) on 16 vCPUs, summing to 47 min.", "r²SCAN relaxation, 4 runs (spin-polarised): from 34 s (16 atoms, 200 k-points, 5 steps) to 87 s (16 atoms, 1,176 k-points, 4 steps) on 16 vCPUs (Intel Xeon), summing to 4.0 min.", "r²SCAN single point with band energies (16 atoms, 1,176 k-points, bands at 130 k-points, spin-polarised): 73 s on 16 vCPUs (Intel Xeon).", "r²SCAN single point with density of states (16 atoms, 98 k-points, 784-point k-mesh for the density of states, spin-polarised): 25 s on 16 vCPUs (Intel Xeon).", "r²SCAN+SOC single point with density of states (16 atoms, 98 k-points, 784-point k-mesh for the density of states): 2.4 min on 16 vCPUs (Intel Xeon).", "Together these used 17 vCPU-hours."]}}